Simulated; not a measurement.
{"formula": "Cs3SbO3", "space_group": "P2_13", "property": "refractive index and optical absorption", "method": {"name": "r²SCAN+rVV10 by independent particles, moved to HSE06's gap, without excitons, local fields, phonons or spin–orbit coupling", "program": "dft", "known_error": "In our tests on 54 crystals with direct gaps over 1.2 eV, it missed the refractive index measured below the gap by 3% on average, while Abbe numbers were about a quarter too high, and absorption near the edge was often only half the measured."}, "notes": ["If p, d or f levels of Sb form a band edge, spin–orbit coupling mixes them, which can brighten a weak or forbidden transition, though not one that parity forbids.", "Coordinates of k are in the reciprocal axes of the conventional cell.", "The remaining notes are on the crystal's structure and ground state.", "The gap in r²SCAN+rVV10 is typically 20 to 30% too narrow, by our tests."], "caution": "The crystal's structure or ground state is in some doubt; see the notes after the results.", "values": {"refractive_index_at_long_wavelengths": 1.84, "electronic_permittivity": 3.4, "refractive_index_at_589_nm": 1.9, "abbe_number": 21, "onset_of_direct_absorption_at_1_per_μm_eV": 4.29, "onset_above_band_gap_eV": 0.04, "onset_of_direct_absorption_at_10_per_μm_eV": 4.31, "direct_absorption_at_589_nm_per_μm": 0, "efficiency_of_an_ideal_solar_cell_0.5_μm_thick_by_direct_absorption_percent": 0.0}, "structure": {"cell": {"a": 9.078}, "sites": [["Cs", "4a", 0.02, 0.02, 0.02], ["Cs", "4a", 0.2736, 0.2736, 0.2736], ["Cs", "4a", 0.7779, 0.7779, 0.7779], ["Sb", "4a", 0.5046, 0.5046, 0.5046], ["O", "12b", 0.0057, 0.2062, 0.4595]], "relaxed_in": "r²SCAN+rVV10", "starting_structure": "a measured one from the Crystallography Open Database"}, "ground_state": {"method": "r²SCAN+rVV10", "program": "dft", "energy_above_hull_meV_per_atom": 0, "magnetic_order": "none"}, "notes_on_the_results": {"notes": ["Every transition is moved up by 0.70 eV, which makes the least direct gap 4.29 eV, as in HSE06. The band gap in HSE06 is 4.25 eV, and without phonons nothing is absorbed between the two.", "The transition across r²SCAN+rVV10's least direct gap, at a point near k = (0.5, 0.5, 0.43), is weak: its Kane energy 2|p|²/m is 0.94 eV, as a mean over polarisations. Several states lie at each end, and the Kane energy is summed over those at one end. The first transition at that point whose mean Kane energy is 1 eV or more lies 0.03 eV higher. But absorption is strong just above that gap, so the transition across the least direct gap doesn't describe the edge.", "Up to 11 eV, the mean ε₂, smoothed, has peaks of 3.1 at 4.4 eV, 3.0 at 5.5 eV and 4.6 at 7.4 eV.", "The onsets share the error of HSE06's gap. In our tests on crystals other than halides to which it gave 4 to 6 eV, HSE06 missed 14 measured band gaps by 0.4 eV on average, nearly always too narrow, and 28 edges of absorption by as much, either way.", "The remaining notes are on the crystal's structure and ground state.", "Learned potentials relaxed some other structures of this formula and put them higher, and DFT didn't calculate them, so one may still be lower."]}, "run_times": {"this_property": ["HSE06 single point with band energies (28 atoms, 2×2×2 k-mesh, bands at 1 k-point): 38 s on 16 vCPUs (AMD EPYC).", "r²SCAN+rVV10 single point with independent-particle optics, 2 runs (28 atoms, 3×3×3 k-mesh): 74 s (1 k-point for the optics, 66 empty bands) and 12 min (134 empty bands) on 4 vCPUs (AMD EPYC).", "Together these used 61 vCPU-minutes."]}}